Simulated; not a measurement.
{"material": "ZrO2 with La on 3.12% of the cation sites and Ta on 3.12% of the cation sites, stress-free", "series": ["Fluorite oxides with 1 La on cation sites and 1 Ta on cation sites, in a cell of 32 formula units, stress-free: the host changes", "ZrO2 with 1 X on cation sites and 1 Ta on cation sites, in a cell of 32 formula units, stress-free: the element X changes", "ZrO2 with 1 La on cation sites and 1 X on cation sites, in a cell of 32 formula units, stress-free: the element X changes", "ZrO2 with n La on cation sites and n Ta on cation sites, in a cell of 32 formula units, stress-free: the number n changes"], "method": "Plane-wave PAW DFT in our DFT code, with static nuclei, in a neutral periodic cell of 32 formula units, Zr30LaTaO64. Structures were searched with the learned potential PET-MAD, which also proposed the steps, and relaxed on r²SCAN+rVV10's forces at the k-point (¼, ¼, ¼). Values in r²SCAN, PBEsol and LDA are each relaxed again in that functional, on its own lattice, and HSE06's are single points on the r²SCAN+rVV10 structures. Energies, gaps and charges are taken on four k-points that include Γ, after a search for lower electronic states, which also tries spin in the main method, and in the others if the gap is narrow. A gap is between the last filled and the first empty level there, a defect's included. The smooth cutoff is centred at 570 eV, or 510 eV in HSE06. The cell's edges are free and its angles held, but for the monoclinic phase's own. The polar phase's long axis is a, its polar and spacer layers alternate along b, and its polar axis is c. Space groups are those of the pure oxides. Each phase was tested for a plateau by relaxing its atoms further, towards 0.001 eV/Å, and then its cell if they moved, and any fall of over 0.5 meV per formula unit was kept. The cations are in one fixed quasi-random arrangement. Coordinations are Hoppe's effective ones, with their weighted bond lengths. The search for the tetragonal phase leans against forms in which Hf and Zr lose their eighth bond, and of two searches for a sevenfold phase, one that keeps it whole is preferred to one that half collapses. Two cells' levels are lined up by the mean electrostatic potential at their O atoms. There is no vibrational, surface or interface energy.", "known_errors": ["The checks against measurements give mean differences, for r²SCAN+rVV10 unless another method is named. Our marks were set beforehand. A value's is in brackets, and changes between compositions or stresses have to be within 50% of their size, with 80% going the right way.", "The polar phase's lattice constants, against measured ones of HfO2 with Ce, Y or Zr and of ZrO2: 0.6% off on 16 values (mark 1%). This met our marks.", "The HSE06 gap, against a film of Hf0.5Zr0.5O2: 6% too high on 1 value (mark 10%). This met our marks.", "The tetragonal phase's energy over the monoclinic's at 0 K, against the heats of that change in hot HfO2 and ZrO2: 28% too high on 2 values (mark 30%); the change is 98% off. This missed our marks.", "Whether the dopants with which one lab found a high remanent polarisation (Y, La, Sr, Ba, Nd, Sm and Er) favour polar over monoclinic HfO2, at 6.25%, more than those with a low one (Al, Ga, In, Mg, Co and Ni): 42 of 42 pairs go the right way. This met our marks. The order within either group wasn't tested.", "Which way HfO2's phases move with more Y, Sr, Ba, Mg or Ce, against experiment: 5 of 6 go the right way. This met our marks. The wrong one is Mg's.", "Other dopants weren't checked, nor the effects of vacancies or strain.", "VASP's r²SCAN+rVV10 differs by 6% on 23 energies (of 36 meV per formula unit on average).", "In undoped crystals, on 33 energies (of 47 meV per formula unit on average), the differences from the RPA are 6% for r²SCAN+rVV10, 33% for r²SCAN, 13% for PBEsol, 35% for LDA and 50% for HSE06.", "A doped cell's stress-free phases are searched twice, the second time harder. So a lower form may remain.", "Another quasi-random arrangement of the dopants changed 84 energies between phases by 24% on average, and 28 meV per formula unit at most."], "energy_over_the_polar_phase_meV_per_formula_unit": {"monoclinic (P2₁/c)": {"r²SCAN+rVV10": -25.8, "r²SCAN": -40.8, "PBEsol": -43.8, "LDA": -31.0, "HSE06": -51.3, "methods_agree_on_the_sign": "yes"}, "antipolar orthorhombic (Pbca)": {"r²SCAN+rVV10": -14.8, "r²SCAN": -10.3, "PBEsol": -11.8, "LDA": -14.4, "HSE06": -7.3, "methods_agree_on_the_sign": "yes"}, "tetragonal (P4₂/nmc)": {"r²SCAN+rVV10": 23.1, "r²SCAN": 25.7, "PBEsol": 22.4, "LDA": 7.8, "HSE06": 28.0, "methods_agree_on_the_sign": "yes"}}, "lowest_of_these": {"r²SCAN+rVV10": "monoclinic", "r²SCAN": "monoclinic", "PBEsol": "monoclinic", "LDA": "monoclinic", "HSE06": "monoclinic"}, "r²SCAN+rVV10_over_the_polar_phase_in_two_other_quasi_random_arrangements_searched_once_meV_per_formula_unit": [{"monoclinic": -27.5, "antipolar": -14.7, "tetragonal": 15.0}, {"monoclinic": -27.9, "antipolar": -13.2, "tetragonal": 22.9}], "changes": {"from": "ZrO2, stress-free", "the monoclinic (P2₁/c) phase's energy over the polar phase's, in meV per formula unit": {"r²SCAN+rVV10": 8.4, "r²SCAN": 9.6, "PBEsol": 8.9, "LDA": 8.5, "HSE06": 11.4, "methods_agree_on_the_sign": "yes"}, "the antipolar orthorhombic (Pbca) phase's energy over the polar phase's, in meV per formula unit": {"r²SCAN+rVV10": -1.0, "r²SCAN": -0.3, "PBEsol": -0.6, "LDA": -1.2, "HSE06": 0.1, "methods_agree_on_the_sign": "too close to tell"}, "the tetragonal (P4₂/nmc) phase's energy over the polar phase's, in meV per formula unit": {"r²SCAN+rVV10": -3.7, "r²SCAN": -4.7, "PBEsol": -3.6, "LDA": -2.3, "HSE06": -3.7, "methods_agree_on_the_sign": "yes"}, "the polar phase's gap, in eV": {"r²SCAN+rVV10": -0.29, "r²SCAN": -0.27, "PBEsol": -0.26, "LDA": -0.3, "HSE06": -0.29, "methods_agree_on_the_sign": "yes"}, "the polar phase's last filled and first empty levels, in eV": {"HSE06": [0.03, -0.26]}}, "phases": {"polar orthorhombic (Pca2₁)": {"search": "PET-MAD relaxed 51 starts, of which 51 kept this phase, and r²SCAN+rVV10 refined 2.", "r²SCAN+rVV10": {"a_b_c_A": [5.283, 5.078, 5.099], "volume_per_cation_site_A3": 34.2, "by_element": {"La": {"coordination": 6.8, "bond_A": 2.369, "bader_charge_e": 2.15}, "Zr": {"coordination": 6.7, "bond_A": 2.147, "bader_charge_e": 2.69}, "Ta": {"coordination": 6.5, "bond_A": 2.046, "bader_charge_e": 3.03}, "O": {"coordination": 3.4, "bond_A": 2.144, "bader_charge_e": -1.34}}, "mean_anion_shifts_from_fluorite_A": {"tetragonal_along_a": 0.358, "polar_along_c": 0.284, "antipolar_along_c": 0.278}, "rms_shift_from_the_pure_phase_A": 0.08}, "r²SCAN": {"a_b_c_A": [5.3, 5.089, 5.114]}, "PBEsol": {"a_b_c_A": [5.268, 5.068, 5.087]}, "LDA": {"a_b_c_A": [5.223, 5.033, 5.047]}, "gap_eV": {"r²SCAN+rVV10": 4.11, "r²SCAN": 4.13, "PBEsol": 3.61, "LDA": 3.6, "HSE06": 5.23}}, "monoclinic (P2₁/c)": {"search": "PET-MAD relaxed 51 starts, of which 51 kept this phase, and r²SCAN+rVV10 refined 2.", "r²SCAN+rVV10": {"a_b_c_A": [5.287, 5.14, 5.246], "angles_deg": [90.0, 90.0, 98.9], "volume_per_cation_site_A3": 35.22, "by_element": {"La": {"coordination": 6.7, "bond_A": 2.355, "bader_charge_e": 2.14}, "Zr": {"coordination": 6.7, "bond_A": 2.144, "bader_charge_e": 2.68}, "Ta": {"coordination": 6.6, "bond_A": 2.048, "bader_charge_e": 3.03}, "O": {"coordination": 3.4, "bond_A": 2.143, "bader_charge_e": -1.34}}}, "r²SCAN": {"a_b_c_A": [5.337, 5.168, 5.239], "angles_deg": [90.0, 90.0, 99.2]}, "PBEsol": {"a_b_c_A": [5.3, 5.143, 5.224], "angles_deg": [90.0, 90.0, 99.4]}, "LDA": {"a_b_c_A": [5.237, 5.098, 5.196], "angles_deg": [90.0, 90.0, 99.2]}, "gap_eV": {"r²SCAN+rVV10": 4.07, "r²SCAN": 4.03, "PBEsol": 3.52, "LDA": 3.53, "HSE06": 5.15}, "last_filled_and_first_empty_levels'_shifts_from_the_polar_phase_eV": {"HSE06": [-0.04, -0.12]}}, "antipolar orthorhombic (Pbca)": {"search": "PET-MAD relaxed 51 starts, of which 51 kept this phase, and r²SCAN+rVV10 refined 2.", "r²SCAN+rVV10": {"a_b_c_A": [5.269, 5.049, 5.098], "volume_per_cation_site_A3": 33.9, "by_element": {"La": {"coordination": 6.9, "bond_A": 2.375, "bader_charge_e": 2.15}, "Zr": {"coordination": 6.8, "bond_A": 2.15, "bader_charge_e": 2.69}, "Ta": {"coordination": 6.7, "bond_A": 2.051, "bader_charge_e": 3.04}, "O": {"coordination": 3.4, "bond_A": 2.147, "bader_charge_e": -1.34}}}, "r²SCAN": {"a_b_c_A": [5.278, 5.062, 5.113]}, "PBEsol": {"a_b_c_A": [5.257, 5.039, 5.086]}, "LDA": {"a_b_c_A": [5.219, 5.003, 5.044]}, "gap_eV": {"r²SCAN+rVV10": 4.07, "r²SCAN": 4.07, "PBEsol": 3.56, "LDA": 3.56, "HSE06": 5.18}, "last_filled_and_first_empty_levels'_shifts_from_the_polar_phase_eV": {"HSE06": [-0.06, -0.11]}}, "tetragonal (P4₂/nmc)": {"search": "PET-MAD relaxed 51 starts, of which 51 kept this phase, and r²SCAN+rVV10 refined 5.", "r²SCAN+rVV10": {"a_b_c_A": [5.225, 5.101, 5.095], "volume_per_cation_site_A3": 33.94, "by_element": {"La": {"coordination": 7.8, "bond_A": 2.397, "bader_charge_e": 2.15}, "Zr": {"coordination": 6.6, "bond_A": 2.153, "bader_charge_e": 2.7}, "Ta": {"coordination": 4.4, "bond_A": 1.935, "bader_charge_e": 2.99}, "O": {"coordination": 3.2, "bond_A": 2.15, "bader_charge_e": -1.34}}, "rms_shift_from_the_pure_phase_A": 0.1, "share_of_Hf_and_Zr_with_eight_bonds_of_those_that_vacancies_allow": 1}, "r²SCAN": {"a_b_c_A": [5.257, 5.111, 5.106]}, "PBEsol": {"a_b_c_A": [5.197, 5.089, 5.081]}, "LDA": {"a_b_c_A": [5.127, 5.053, 5.044]}, "gap_eV": {"r²SCAN+rVV10": 4.38, "r²SCAN": 4.43, "PBEsol": 3.88, "LDA": 3.84, "HSE06": 5.52}, "last_filled_and_first_empty_levels'_shifts_from_the_polar_phase_eV": {"HSE06": [-0.14, 0.15]}}, "non-polar orthorhombic (Pbcn)": {"search": "PET-MAD relaxed 51 starts, of which 50 kept this phase, and r²SCAN+rVV10 refined 2.", "not_found": "In r²SCAN+rVV10 it relaxed to a structure nearer to the tetragonal phase. It ended 0.10 Å rms from the pure tetragonal phase, with 0 atoms over 0.7 Å from its sites, and 5% of the way to the polar phase. That end lies at +23.1 meV per formula unit from the polar phase."}}, "r²SCAN+rVV10_structure_of_the_polar_phase": {"cell_A": [[10.566, 0.0, 0.0], [0.0, 10.156, 0.0], [0.0, 0.0, 10.198]], "fractional_positions": {"La": "0.0067 0.0013 0.0028", "Zr": "0.0165 0.0085 0.5007; 0.9855 0.2453 0.2533; 0.9862 0.2417 0.7504; 0.0148 0.5085 0.9995; 0.0162 0.5091 0.4992; 0.9828 0.7417 0.2536; 0.9841 0.7377 0.7457; 0.2373 0.0107 0.2538; 0.2362 0.0082 0.7478; 0.2637 0.2401 0.9970; 0.2652 0.2424 0.5010; 0.2351 0.5078 0.7512; 0.2697 0.7411 0.9976; 0.2666 0.7426 0.5013; 0.5153 0.0083 0.0009; 0.5160 0.0077 0.4996; 0.4865 0.2432 0.2519; 0.4848 0.2401 0.7509; 0.5152 0.5075 0.9992; 0.5156 0.5066 0.5003; 0.4846 0.7431 0.2481; 0.4864 0.7411 0.7487; 0.7350 0.0117 0.2495; 0.7340 0.0087 0.7496; 0.7628 0.2457 0.0020; 0.7667 0.2416 0.5019; 0.7336 0.5111 0.2504; 0.7343 0.5066 0.7472; 0.7650 0.7371 0.9954; 0.7639 0.7428 0.5007", "Ta": "0.2338 0.5107 0.2488", "O": "0.1399 0.1540 0.1346; 0.1164 0.1454 0.3786; 0.1345 0.1428 0.6237; 0.1273 0.1540 0.8689; 0.0712 0.4186 0.1889; 0.1880 0.4126 0.4203; 0.0690 0.4085 0.6756; 0.1846 0.4121 0.9328; 0.1418 0.6404 0.1287; 0.1178 0.6418 0.3733; 0.1363 0.6417 0.6238; 0.1160 0.6411 0.8748; 0.0765 0.9053 0.2050; 0.1893 0.9136 0.4404; 0.0659 0.9093 0.6830; 0.1958 0.9019 0.9206; 0.3849 0.1137 0.1268; 0.3672 0.1080 0.3776; 0.3853 0.1069 0.6253; 0.3679 0.1032 0.8762; 0.3150 0.3552 0.1865; 0.4347 0.3395 0.4320; 0.3162 0.3402 0.6801; 0.4315 0.3407 0.9306; 0.3816 0.6021 0.1284; 0.3594 0.6027 0.3704; 0.3855 0.6055 0.6235; 0.3683 0.6053 0.8744; 0.3217 0.8444 0.1759; 0.4346 0.8385 0.4279; 0.3203 0.8391 0.6787; 0.4413 0.8358 0.9316; 0.6319 0.1458 0.1261; 0.6160 0.1446 0.3757; 0.6351 0.1432 0.6254; 0.6116 0.1426 0.8764; 0.5673 0.4087 0.1782; 0.6842 0.4091 0.4294; 0.5663 0.4075 0.6785; 0.6802 0.4089 0.9277; 0.6326 0.6444 0.1258; 0.6123 0.6434 0.3761; 0.6344 0.6427 0.6250; 0.6174 0.6424 0.8743; 0.5693 0.9103 0.1810; 0.6841 0.9100 0.4286; 0.5668 0.9090 0.6778; 0.6866 0.9114 0.9304; 0.8736 0.1213 0.1368; 0.8672 0.1070 0.3793; 0.8863 0.1060 0.6263; 0.8543 0.1202 0.8690; 0.8213 0.3523 0.1784; 0.9352 0.3417 0.4313; 0.8188 0.3415 0.6781; 0.9381 0.3381 0.9348; 0.8850 0.6109 0.1239; 0.8644 0.6077 0.3747; 0.8841 0.6049 0.6221; 0.8655 0.5916 0.8731; 0.8247 0.8499 0.1708; 0.9342 0.8380 0.4329; 0.8153 0.8401 0.6772; 0.9267 0.8170 0.9179"}}, "run_times": ["one phase's search with PET-MAD, and its r²SCAN+rVV10 relaxations in our DFT code, 20 runs (96 atoms): 93 to 750 s each on 8 vCPUs (AMD EPYC).", "tighter r²SCAN+rVV10 relaxations of the phases in our DFT code, 12 runs (96 atoms): 39 to 545 s each on 8 vCPUs (AMD EPYC, Intel Xeon).", "r²SCAN+rVV10 single points in our DFT code, with a search for lower electronic states and Bader charges (96 atoms): 529 s on 16 vCPUs (AMD EPYC).", "the phases, bands and saddle relaxed again in r²SCAN, in our DFT code, with steps from PET-MAD (96 atoms): 1,381 s on 8 vCPUs (AMD EPYC).", "tighter r²SCAN relaxations of the phases in our DFT code (96 atoms): 220 s on 8 vCPUs (AMD EPYC).", "r²SCAN single points in our DFT code, with a search for lower electronic states (96 atoms): 358 s on 16 vCPUs (AMD EPYC).", "the phases, bands and saddle relaxed again in PBEsol, in our DFT code, with steps from PET-MAD (96 atoms): 1,511 s on 8 vCPUs (AMD EPYC).", "tighter PBEsol relaxations of the phases in our DFT code (96 atoms): 274 s on 8 vCPUs (Intel Xeon).", "PBEsol single points in our DFT code, with a search for lower electronic states (96 atoms): 95 s on 16 vCPUs (AMD EPYC).", "the phases, bands and saddle relaxed again in LDA, in our DFT code, with steps from PET-MAD (96 atoms): 2,261 s on 8 vCPUs (AMD EPYC).", "tighter LDA relaxations of the phases in our DFT code (96 atoms): 167 s on 8 vCPUs (Intel Xeon).", "LDA single points in our DFT code, with a search for lower electronic states (96 atoms): 319 s on 16 vCPUs (Intel Xeon).", "HSE06 single points in our DFT code, with a search for lower electronic states (96 atoms): 58 s on one H200.", "r²SCAN+rVV10 single points in our DFT code, with a search for lower electronic states, 3 runs (96 atoms): 90 to 139 s each on 16 vCPUs (AMD EPYC, Intel Xeon).", "HSE06 single points in our DFT code, with a search for lower electronic states (96 atoms): 76 s on one H100."]}